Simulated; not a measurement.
{"formula": "BaCu2CdF8", "space_group": "I422", "property": "relaxed structure and formation energy", "method": {"name": "r²SCAN+U (U = 3 eV on Cu)", "program": "dft", "known_error": "On oxides, oxysalts and halides of mono- and divalent Cu in our tests, each left out of the fit of its elements' energies, it missed measured formation enthalpies by 0.02 eV per atom on average. Its competing phases and elements may have used any of our builds. Put on one zero, their energies agreed within 0.13 meV per atom in nine of ten, but about one magnetic run in fifty ended in another state."}, "notes": ["A learned potential took the relaxation's first steps, and DFT finished it. No distortion of lower symmetry was looked for, except any that an order of spins or orbitals brings, so the crystal may be unstable against one.", "The hull is built from a list of measured and predicted phases of these elements, in the same method. Most of those were relaxed by a learned potential and then loosely by DFT, which in a few left the potential's cell as it was.", "The energies of the metals with a U, and of O₂, F₂ and Cl₂, each have a shift that is fitted to measured formation enthalpies.", "The formation energy is relative to bcc Ba, Cu's fitted energy, hcp Cd and F₂'s fitted energy.", "Our list of phases has no other structure of this formula, so none was compared.", "Its gap is called direct or indirect in the zone of the magnetic cell, which is twice as large as the crystal's primitive cell and folds its bands.", "In our tests on five chlorides and bromides, the gap in r²SCAN with a U was up to 1.5 eV too narrow. We have tested no fluoride, whose gap may be several eV too narrow.", "r²SCAN+U can choose the wrong magnetic order, or give one to a crystal that really has none."], "caution": "Some of these results are doubtful; see the notes after them.", "values": {"formation_energy_eV_per_atom": -2.602, "energy_above_hull_meV_per_atom": 35, "band_gap_eV": 3.61, "gap_is_direct": false, "least_direct_gap_eV": 3.65, "density_g_per_cm3": 5.19, "volume_Å3_per_atom": 14.11, "magnetic_order": "antiferromagnetic", "kind_of_order_is_decided_in_this_method": true, "net_moment_μB_per_formula_unit": 0.0, "dimensions_of_bonding": 3, "is_polar": false, "nearest_neighbours_Å": {"Cu–F": 1.89, "Cd–F": 2.35, "Ba–F": 2.63}, "neighbours": {"Ba": "8 F at 2.63 Å", "Cu": "4 F at 1.89 Å [CuF₄ square]", "Cd": "8 F at 2.35 Å [CdF₈ square antiprism]", "F": "1 Cu at 1.89 Å, 1 Cd at 2.35 Å and 1 Ba at 2.63 Å"}, "shortest_distances_of_other_pairs_Å": {"Ba–Cu": 3.86, "Cu–Cd": 3.86}, "lowest_mixture_of_other_formulas": [{"formula": "Ba6Cu11F34", "space_group": "P-1", "share_of_atoms": 0.708, "formation_energy_eV_per_atom": -2.725, "structure_is_from": "the Materials Project"}, {"formula": "CdF2", "space_group": "Fm-3m", "share_of_atoms": 0.208, "formation_energy_eV_per_atom": -2.509, "structure_is_from": "the Materials Project"}, {"formula": "CuCdF4", "space_group": "I4/mcm", "share_of_atoms": 0.083, "formation_energy_eV_per_atom": -2.203, "structure_is_from": "the Materials Project"}], "energy_above_that_mixture_meV_per_atom": 35}, "structure": {"cell": {"a": 5.693, "c": 10.449}, "sites": [["Ba", "2a", 0, 0, 0], ["Cu", "4d", 0, 0.5, 0.25], ["Cd", "2b", 0, 0, 0.5], ["F", "16k", 0.1479, 0.3096, 0.3749]], "relaxed_in": "r²SCAN+U (U = 3 eV on Cu)", "before_relaxation": {"source": "a calculated one, made by putting other elements into a structure from the Materials Project or the Crystallography Open Database and relaxing it with the learned potential PET-OMat", "space_group": "I422", "cell": {"a": 5.799, "c": 10.585}, "sites": [["Ba", "2a", 0, 0, 0], ["Cu", "4d", 0, 0.5, 0.25], ["Cd", "2b", 0, 0, 0.5], ["F", "16k", 0.1477, 0.3129, 0.3753]]}}, "notes_on_the_results": {"notes": ["Through its 8 F, Ba shares edges with 4 Cd, and corners with 8 Cu. Through its 4 F, Cu shares corners with 4 Ba and 4 Cd. Through its 8 F, Cd shares edges with 4 Ba, and corners with 8 Cu.", "Occupations of the d shells' natural orbitals, out of 1 for each spin, with U = 3 eV on Cu: Cu, majority 1.00 × 2, 0.99 × 2, 0.98 and minority 1.00 × 2, 0.99, 0.98, 0.24.", "The electrons with a U may settle in several states, and this is the lowest that a search found in this cell."]}, "run_times": {"relaxation_and_ground_state": ["r²SCAN+U single point, 14 runs: from 8 s (12 atoms, 75 k-points, light settings) to 34 s (24 atoms, 32 k-points, spin-polarised, light settings) on 4 vCPUs (Intel Xeon), summing to 5.4 min.", "r²SCAN+U single point, 2 runs (24 atoms, spin-polarised): 23 s (32 k-points, light settings) and 27 s (128 k-points) on 16 vCPUs (Intel Xeon).", "r²SCAN+U search for the lowest filling of the orbitals, 2 runs (spin-polarised, light settings): 19 s (24 atoms, 8 k-points) and 48 s (12 atoms, 16 k-points) on 4 vCPUs (Intel Xeon).", "r²SCAN+U relaxation (12 atoms, 75 k-points, spin-polarised, 5 steps): 34 s on 4 vCPUs (Intel Xeon).", "r²SCAN+U single point with band energies, 2 runs (24 atoms, 128 k-points, spin-polarised): 47 s (bands at 22 k-points) and 61 s (bands at 42 k-points) on 16 vCPUs (Intel Xeon).", "Together these used 71 vCPU-minutes."]}}